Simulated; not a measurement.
{"formula": "CaAl2Si6O16", "space_group": "P1", "property": "band gap", "method": {"name": "HSE06, without phonons or spin–orbit coupling, but for the values that name the coupling", "program": "dft"}, "notes": ["Coordinates of k are in the reciprocal axes of the conventional cell."], "structure": {"cell": {"a": 4.846, "b": 8.372, "c": 8.674, "alpha": 89.61, "beta": 89.75, "gamma": 89.21}, "sites": [["Ca", "1a", 0.0194, 0.0132, -0.0132], ["Al", "1a", 0.0005, 0.8516, 0.6662], ["Al", "1a", 0.7959, 0.717, 0.1661], ["Si", "1a", 0.0412, 0.2319, 0.6693], ["Si", "1a", 0.2878, 0.2118, 0.3312], ["Si", "1a", 0.3, 0.8496, 0.3336], ["Si", "1a", 0.5184, 0.7317, 0.8471], ["Si", "1a", 0.5586, 0.3628, 0.8394], ["Si", "1a", 0.7839, 0.3459, 0.1596], ["O", "1a", 0.0371, 0.2193, 0.2026], ["O", "1a", 0.0796, 0.8428, 0.1909], ["O", "1a", 0.1589, 0.2596, 0.4969], ["O", "1a", 0.1447, 0.8226, 0.4918], ["O", "1a", 0.2215, 0.8202, 0.8274], ["O", "1a", 0.2882, 0.2595, 0.7954], ["O", "1a", 0.4164, 0.0351, 0.3245], ["O", "1a", 0.4682, 0.5408, 0.884], ["O", "1a", 0.5308, 0.332, 0.2812], ["O", "1a", 0.5522, 0.7304, 0.3078], ["O", "1a", 0.6702, 0.8125, -0.0049], ["O", "1a", 0.6871, 0.2685, 0.9924], ["O", "1a", 0.703, 0.748, 0.6965], ["O", "1a", 0.7903, 0.3575, 0.7044], ["O", "1a", 0.8968, 0.5199, 0.1403], ["O", "1a", 0.9309, 0.0567, 0.7088]], "relaxed_in": "r²SCAN", "starting_structure": "a calculated one from the Materials Project"}, "values": {"band_gap_eV": 6.4, "gap_type": "direct", "valence_top_at": "Γ", "conduction_bottom_at": "Γ", "least_direct_gap_eV": 6.4, "band_gap_with_spin_orbit_eV": 6.4}, "ground_state": {"method": "r²SCAN", "program": "dft", "energy_above_hull_meV_per_atom": 43, "band_gap_eV": 5.26, "magnetic_order": "none"}, "notes_on_the_results": {"notes": ["The valence bands are as high at a point near k = (0.24, −0.37, 0.06), to within 0.01 eV.", "Spin–orbit coupling doesn't change the gap in r²SCAN on this structure, and so is taken not to change HSE06's."], "on_the_method": {"known_error": "In our tests on 19 crystals other than halides to which it gave over 6 eV, HSE06 missed the measured gap, mostly an edge of absorption, by 0.65 eV on average, and was usually too narrow."}}, "run_times": {"this_property": ["HSE06 single point with band energies (25 atoms, 16 k-points, bands at 5 k-points): 48 s on 16 vCPUs (AMD EPYC).", "r²SCAN+SOC single point with band energies (25 atoms, 24 k-points, with a search for the band edges over many further k-points): 2.6 min on 16 vCPUs (AMD EPYC).", "Together these used 55 vCPU-minutes.", "Of these, the runs added for a study of the band edges with spin–orbit coupling (methods run: r²SCAN+SOC) used 42 vCPU-minutes.", "A calculation may also rest on runs that weren't added for it."]}}